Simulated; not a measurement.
{"formula": "C10H8BrNO2", "space_group": "P-1", "property": "electric field gradients and quadrupole couplings", "method": {"name": "r²SCAN+rVV10", "program": "dft", "known_error": "In our tests on 74 crystals, 83 quadrupole couplings of various elements lay typically 10% from the measured ones, and within 25% four times in five, though small ones can be far off."}, "notes": ["The gradients are for atoms at rest. Vzz is the tensor's principal value of largest size. A coupling is the size of eQVzz/h, for the isotope's tabulated quadrupole moment Q (Stone, IAEA, INDC(NDS)-0833, 2021). A site's number counts its element's sites in the structure's order.", "Our tests had no ²H, and no ¹⁴N in a molecule. Where water or a CH₃, NH₃ or NH₄ group turns, a measured coupling is an average, and can be far smaller.", "The remaining notes are on the crystal's structure and ground state.", "In a crystal of molecules, the gap in r²SCAN+rVV10 was typically 35 to 45% narrower than by G₀W₀ in our tests."], "caution": "Some of these results are doubtful; see the notes after them.", "values": {"sites": {"C1": {"Vzz_1e21_V_per_m2": 1.1, "asymmetry": 0.25}, "C2": {"Vzz_1e21_V_per_m2": 2.25, "asymmetry": 0.15}, "C3": {"Vzz_1e21_V_per_m2": 1.87, "asymmetry": 0.14}, "C4": {"Vzz_1e21_V_per_m2": -2.47, "asymmetry": 0.14}, "C5": {"Vzz_1e21_V_per_m2": -0.63, "asymmetry": 0.12}, "C6": {"Vzz_1e21_V_per_m2": 2.24, "asymmetry": 0.37}, "C7": {"Vzz_1e21_V_per_m2": 4.29, "asymmetry": 0.82}, "C8": {"Vzz_1e21_V_per_m2": 1.98, "asymmetry": 0.15}, "C9": {"Vzz_1e21_V_per_m2": -2.35, "asymmetry": 0.12}, "C10": {"Vzz_1e21_V_per_m2": 3.51, "asymmetry": 0.87}, "H1": {"Vzz_1e21_V_per_m2": 2.62, "asymmetry": 0.05, "isotope": "2H", "quadrupole_coupling_size_MHz": 0.181, "highest_NQR_line_MHz": 0.138}, "H2": {"Vzz_1e21_V_per_m2": 2.9, "asymmetry": 0.07, "isotope": "2H", "quadrupole_coupling_size_MHz": 0.2, "highest_NQR_line_MHz": 0.154}, "H3": {"Vzz_1e21_V_per_m2": 2.73, "asymmetry": 0.05, "isotope": "2H", "quadrupole_coupling_size_MHz": 0.189, "highest_NQR_line_MHz": 0.144}, "H4": {"Vzz_1e21_V_per_m2": 2.88, "asymmetry": 0.08, "isotope": "2H", "quadrupole_coupling_size_MHz": 0.199, "highest_NQR_line_MHz": 0.153}, "H5": {"Vzz_1e21_V_per_m2": 3.47, "asymmetry": 0.17, "isotope": "2H", "quadrupole_coupling_size_MHz": 0.24, "highest_NQR_line_MHz": 0.19}, "H6": {"Vzz_1e21_V_per_m2": 2.85, "asymmetry": 0.08, "isotope": "2H", "quadrupole_coupling_size_MHz": 0.197, "highest_NQR_line_MHz": 0.151}, "H7": {"Vzz_1e21_V_per_m2": 3.01, "asymmetry": 0.1, "isotope": "2H", "quadrupole_coupling_size_MHz": 0.208, "highest_NQR_line_MHz": 0.161}, "H8": {"Vzz_1e21_V_per_m2": 2.4, "asymmetry": 0.15, "isotope": "2H", "quadrupole_coupling_size_MHz": 0.166, "highest_NQR_line_MHz": 0.131}, "O1": {"Vzz_1e21_V_per_m2": 12.6, "asymmetry": 0.18, "isotope": "17O", "quadrupole_coupling_size_MHz": 7.78, "highest_NQR_line_MHz": 2.32}, "O2": {"Vzz_1e21_V_per_m2": -12.9, "asymmetry": 0.37, "isotope": "17O", "quadrupole_coupling_size_MHz": 8.01, "highest_NQR_line_MHz": 2.34}, "N": {"Vzz_1e21_V_per_m2": -6.53, "asymmetry": 0.16, "isotope": "14N", "quadrupole_coupling_size_MHz": 3.23, "highest_NQR_line_MHz": 2.55}, "Br": {"Vzz_1e21_V_per_m2": 71.1, "asymmetry": 0.04, "Vzz_axis": "towards a neighbouring C", "isotope": "79Br", "quadrupole_coupling_size_MHz": 531, "highest_NQR_line_MHz": 266}}}, "structure": {"cell": {"a": 5.573, "b": 9.665, "c": 9.687, "alpha": 116.5, "beta": 92.76, "gamma": 100.35}, "sites": [["C", "2i", 0.0261, 0.2775, 0.2109], ["C", "2i", 0.0203, 0.1866, 0.732], ["C", "2i", 0.0444, 0.4417, 0.7278], ["C", "2i", 0.0557, 0.6722, 0.2234], ["C", "2i", 0.0736, 0.4285, 0.201], ["C", "2i", 0.1958, 0.156, 0.6321], ["C", "2i", 0.2048, 0.8419, 0.8879], ["C", "2i", 0.2193, 0.4086, 0.625], ["C", "2i", 0.2367, 0.4685, 0.116], ["C", "2i", 0.2869, 0.2654, 0.5791], ["H", "2i", 0.0114, 0.2965, 0.3305], ["H", "2i", 0.0557, 0.8984, 0.2285], ["H", "2i", 0.1791, 0.218, 0.1788], ["H", "2i", 0.2591, 0.047, 0.593], ["H", "2i", 0.3038, 0.6636, 0.0647], ["H", "2i", 0.2986, 0.4916, 0.5836], ["H", "2i", 0.3578, 0.4007, 0.0446], ["H", "2i", 0.391, 0.0513, 0.9403], ["O", "2i", 0.2292, 0.976, 0.88], ["O", "2i", 0.3576, 0.8184, 0.9666], ["N", "2i", 0.2279, 0.6146, 0.13], ["Br", "2i", 0.4846, 0.7916, 0.5669]], "relaxed_in": "r²SCAN+rVV10", "starting_structure": "a measured one from the Crystallography Open Database"}, "ground_state": {"method": "r²SCAN+rVV10", "program": "dft", "energy_above_hull_meV_per_atom": 243, "magnetic_order": "none"}, "notes_on_the_results": {"notes": ["By Löwdin's projections, Br's p orbital along the axis of Vzz holds 1.23 electrons, and the two across it 1.95 each on average. These counts move charge from anions to cations, so they compare only between sites with like neighbours, and to about 0.03 electron. In our tests such counts followed large changes of a gradient, but not always those of about 10%.", "Where the asymmetry is near 1, Vzz's sign and axis say little.", "The remaining notes are on the crystal's structure and ground state.", "Its volume ends 6% smaller than in the measured structure from which it began. The calculation leaves out thermal and zero-point expansion."]}, "run_times": {"this_property": ["r²SCAN+rVV10 single point with electric field gradients (44 atoms, 96 k-points): 20 s on 16 vCPUs (AMD EPYC).", "r²SCAN+rVV10 single point (44 atoms, 96 k-points): 32 s on 16 vCPUs (AMD EPYC).", "Together these used 14 vCPU-minutes."]}}